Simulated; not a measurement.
{"formula": "TaVGe", "space_group": "P4/nmm", "property": "phonon-limited electrical resistivity", "method": {"name": "An attempt at harmonic phonons and their coupling to the electrons by linear response in r²SCAN, without spin–orbit coupling", "program": "dft", "known_error": "In our tests, several metals that have been made had an imaginary phonon in PBEsol, and of the 48 that didn't, three had one in r²SCAN."}, "notes": ["The run wasn't on the structure given, but on the one to which it relaxes again in r²SCAN without moments."], "caution": "The crystal's structure or ground state is in some doubt; see the notes after the results.", "values": {"resistivity_300K_microohm_cm": null}, "structure": {"origin_choice": 2, "cell": {"a": 3.587, "c": 7.069}, "sites": [["Ta", "2c", 0.25, 0.25, 0.3632], ["V", "2a", 0.75, 0.25, 0], ["Ge", "2c", 0.25, 0.25, 0.7425]], "relaxed_in": "r²SCAN", "starting_structure": "a calculated one from the Open Quantum Materials Database"}, "ground_state": {"method": "r²SCAN", "program": "dft", "energy_above_hull_meV_per_atom": 43, "magnetic_order": "antiferromagnetic", "kind_of_order_is_decided_in_this_method": false}, "notes_on_the_results": {"notes": ["No value is given. The ground state has moments, which a run in PBEsol didn't keep, and this calculation is of the crystal without them.", "Its phonons are real at the calculated wavevectors but come out imaginary between them, as they do in a crystal that is nearly unstable, or on a mesh that is too coarse. One such is 0.7i meV, which may be a real instability or the interpolation's fault. There were 4 runs, in which the phonons' mesh, the k-points and the Fermi surface's mesh stood for supercells of the following widths. At 13, 39 and 103 Å, some phonons came out imaginary between the calculated wavevectors. At 14, 29 and 100 Å, the same happened. At 18, 36 and 108 Å, the same happened. At 20, 40 and 101 Å, the same happened. No larger mesh was tried, by our limits on a calculation's memory and time.", "The remaining notes are on the crystal's structure and ground state.", "The crystal lies 43 meV per atom above another structure of this formula, one built by analogy with a form of TaFeGe, in space group Pnma.", "The magnetic order is undecided, since the lowest states are too close to rank with confidence. Only some starts reach its moments, and DFT often gives such a metal moments that the real one lacks, so this one's may not be real."]}, "run_times": {"this_property": ["r²SCAN single point, 2 runs (6 atoms): 6 s (100 k-points) and 16 s (968 k-points) on 4 vCPUs (Intel Xeon).", "r²SCAN relaxation (6 atoms, 432 k-points, 4 steps): 15 s on 4 vCPUs (Intel Xeon).", "r²SCAN DFPT electron–phonon coupling with its ground state, Boltzmann resistivity and Eliashberg equations, completed despite an imaginary phonon, 4 runs (6 atoms): from 6.0 min (256 k-points, 32-point q-mesh, 10,976-point fine k- and q-mesh) to 28 min (486 k-points, 18-point q-mesh, 9,216-point fine k- and q-mesh) on 60 vCPUs (Intel Xeon), summing to 51 min.", "Together these used 51 vCPU-hours."]}}